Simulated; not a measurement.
{"series": "Ions by the loss of X from RuH(CO)2X, in the gas", "what_changes": "the ligand X", "about": "These values are gathered from the members' own records, and the series may have further members that aren't given here. A pair of members is compared in the methods that have both. The methods disagree on it if two put it in opposite orders, each by more than any stated margin, and it's otherwise too close to tell if one is within that margin. Signs are counted likewise. A percentage is null where the mean size is within the margin. Agreement between methods doesn't show that they're right.", "quantities": [{"quantity": "the threshold at 0 K of dissociative attachment, with the electron on what is lost, in eV", "methods_and_checks": ["A threshold is the least energy that an electron has to bring for the parts at rest, with no barrier or resonance calculated, and a negative one means that the step gives out energy. Single points in PySCF, in a triple-zeta basis with diffuse functions (quadruple zeta for CCSD(T)), on ωB97X-D3(BJ) structures, with a shared spin–orbit shift and, unless the value is vertical, zero-point energy. A member may never have been made. Each ion has the lowest form that any start reached. Other isomers weren't searched for, and may lie lower. Thresholds of attachment aren't checked against measurements."], "members": [{"member": "e⁻ + RuCpH(CO)2 → RuH(CO)2 + Cp⁻ (X = Cp)", "ωB97M-V": 2.74, "PBE0-D3(BJ)": 2.75, "r²SCAN-D4": 2.8, "B2GP-PLYP-D3(BJ)": 3.16}, {"member": "e⁻ + RuH(hfac)(CO)2 → RuH(CO)2 + hfac⁻ (X = hfac, hexafluoroacetylacetonato)", "ωB97M-V": 0.68, "PBE0-D3(BJ)": 0.74, "r²SCAN-D4": 0.89, "B2GP-PLYP-D3(BJ)": 0.98}, {"member": "e⁻ + RuH(iPr-amd)(CO)2 → RuH(CO)2 + iPr-amd⁻ (X = iPr-amd, N,N'-diisopropylacetamidinato)", "ωB97M-V": 2.25, "PBE0-D3(BJ)": 2.4, "r²SCAN-D4": 2.44, "B2GP-PLYP-D3(BJ)": 2.71}], "agreement": {"margin": 0.05, "all methods": {"on_each_member's_sign": {"agree": 3, "disagree": 0}, "on_each_pair's_order": {"agree": 3, "disagree": 0}}, "PBE0-D3(BJ) against ωB97M-V": {"on_each_member's_sign": {"agree": 3, "disagree": 0}, "on_each_pair's_order": {"agree": 3, "disagree": 0}, "mean_difference": 0.0733, "mean_absolute_difference_as_percent_of_the_mean_size": 3.9, "mean_absolute_difference_in_changes_between_members_as_percent_of_their_mean_size": 6.8}, "r²SCAN-D4 against ωB97M-V": {"on_each_member's_sign": {"agree": 3, "disagree": 0}, "on_each_pair's_order": {"agree": 3, "disagree": 0}, "mean_difference": 0.153, "mean_absolute_difference_as_percent_of_the_mean_size": 8.1, "mean_absolute_difference_in_changes_between_members_as_percent_of_their_mean_size": 7.3}, "B2GP-PLYP-D3(BJ) against ωB97M-V": {"on_each_member's_sign": {"agree": 3, "disagree": 0}, "on_each_pair's_order": {"agree": 3, "disagree": 0}, "mean_difference": 0.393, "mean_absolute_difference_as_percent_of_the_mean_size": 20.8, "mean_absolute_difference_in_changes_between_members_as_percent_of_their_mean_size": 7.8}}}, {"quantity": "the threshold at 0 K of dissociative ionisation, in eV", "methods_and_checks": ["A threshold is the least energy that an electron has to bring for the parts at rest, with no barrier or resonance calculated, and a negative one means that the step gives out energy. Single points in PySCF, in a triple-zeta basis with diffuse functions (quadruple zeta for CCSD(T)), on ωB97X-D3(BJ) structures, with a shared spin–orbit shift and, unless the value is vertical, zero-point energy. A member may never have been made. Each ion has the lowest form that any start reached. Other isomers weren't searched for, and may lie lower. The check that follows covers only the members that are marked as within it. On 16 measured thresholds of dissociative ionisation (of halomethanes, three hydrides and three carbonyls), ωB97M-V is off by a mean of 0.25 eV (2.1%), which passes the limit of 3% that was set beforehand, as do its trends."], "members": [{"member": "e⁻ + RuCpH(CO)2 → RuH(CO)2⁺ + Cp + 2 e⁻ (X = Cp)", "ωB97M-V": 11.86, "PBE0-D3(BJ)": 11.92, "r²SCAN-D4": 11.94, "B2GP-PLYP-D3(BJ)": 12.41}, {"member": "e⁻ + RuH(hfac)(CO)2 → RuH(CO)2⁺ + hfac + 2 e⁻ (X = hfac, hexafluoroacetylacetonato)", "ωB97M-V": 12.02, "PBE0-D3(BJ)": 12.16, "r²SCAN-D4": 12.36, "B2GP-PLYP-D3(BJ)": 12.57}, {"member": "e⁻ + RuH(iPr-amd)(CO)2 → RuH(CO)2⁺ + iPr-amd + 2 e⁻ (X = iPr-amd, N,N'-diisopropylacetamidinato)", "ωB97M-V": 11.48, "PBE0-D3(BJ)": 11.61, "r²SCAN-D4": 11.69, "B2GP-PLYP-D3(BJ)": 12.12}], "agreement": {"margin": 0.05, "all methods": {"on_each_member's_sign": {"agree": 3, "disagree": 0}, "on_each_pair's_order": {"agree": 3, "disagree": 0}}, "PBE0-D3(BJ) against ωB97M-V": {"on_each_member's_sign": {"agree": 3, "disagree": 0}, "on_each_pair's_order": {"agree": 3, "disagree": 0}, "mean_difference": 0.11, "mean_absolute_difference_as_percent_of_the_mean_size": 0.9, "mean_absolute_difference_in_changes_between_members_as_percent_of_their_mean_size": 14.8}, "r²SCAN-D4 against ωB97M-V": {"on_each_member's_sign": {"agree": 3, "disagree": 0}, "on_each_pair's_order": {"agree": 3, "disagree": 0}, "mean_difference": 0.21, "mean_absolute_difference_as_percent_of_the_mean_size": 1.8, "mean_absolute_difference_in_changes_between_members_as_percent_of_their_mean_size": 48.1}, "B2GP-PLYP-D3(BJ) against ωB97M-V": {"on_each_member's_sign": {"agree": 3, "disagree": 0}, "on_each_pair's_order": {"agree": 3, "disagree": 0}, "mean_difference": 0.58, "mean_absolute_difference_as_percent_of_the_mean_size": 4.9, "mean_absolute_difference_in_changes_between_members_as_percent_of_their_mean_size": 16.7}}}, {"quantity": "the threshold at 0 K of dissociative attachment, with the electron on what remains, in eV", "methods_and_checks": ["A threshold is the least energy that an electron has to bring for the parts at rest, with no barrier or resonance calculated, and a negative one means that the step gives out energy. Single points in PySCF, in a triple-zeta basis with diffuse functions (quadruple zeta for CCSD(T)), on ωB97X-D3(BJ) structures, with a shared spin–orbit shift and, unless the value is vertical, zero-point energy. A member may never have been made. Each ion has the lowest form that any start reached. Other isomers weren't searched for, and may lie lower. Thresholds of attachment aren't checked against measurements."], "members": [{"member": "e⁻ + RuCpH(CO)2 → RuH(CO)2⁻ + Cp (X = Cp)", "ωB97M-V": 2.99, "PBE0-D3(BJ)": 2.81, "r²SCAN-D4": 2.65, "B2GP-PLYP-D3(BJ)": 2.8}, {"member": "e⁻ + RuH(hfac)(CO)2 → RuH(CO)2⁻ + hfac (X = hfac, hexafluoroacetylacetonato)", "ωB97M-V": 3.15, "PBE0-D3(BJ)": 3.05, "r²SCAN-D4": 3.07, "B2GP-PLYP-D3(BJ)": 2.95}, {"member": "e⁻ + RuH(iPr-amd)(CO)2 → RuH(CO)2⁻ + iPr-amd (X = iPr-amd, N,N'-diisopropylacetamidinato)", "ωB97M-V": 2.62, "PBE0-D3(BJ)": 2.51, "r²SCAN-D4": 2.39, "B2GP-PLYP-D3(BJ)": 2.5}], "agreement": {"margin": 0.05, "all methods": {"on_each_member's_sign": {"agree": 3, "disagree": 0}, "on_each_pair's_order": {"agree": 3, "disagree": 0}}, "PBE0-D3(BJ) against ωB97M-V": {"on_each_member's_sign": {"agree": 3, "disagree": 0}, "on_each_pair's_order": {"agree": 3, "disagree": 0}, "mean_difference": -0.13, "mean_absolute_difference_as_percent_of_the_mean_size": 4.5, "mean_absolute_difference_in_changes_between_members_as_percent_of_their_mean_size": 15.1}, "r²SCAN-D4 against ωB97M-V": {"on_each_member's_sign": {"agree": 3, "disagree": 0}, "on_each_pair's_order": {"agree": 3, "disagree": 0}, "mean_difference": -0.217, "mean_absolute_difference_as_percent_of_the_mean_size": 7.4, "mean_absolute_difference_in_changes_between_members_as_percent_of_their_mean_size": 49.1}, "B2GP-PLYP-D3(BJ) against ωB97M-V": {"on_each_member's_sign": {"agree": 3, "disagree": 0}, "on_each_pair's_order": {"agree": 3, "disagree": 0}, "mean_difference": -0.17, "mean_absolute_difference_as_percent_of_the_mean_size": 5.8, "mean_absolute_difference_in_changes_between_members_as_percent_of_their_mean_size": 15.1}}}]}